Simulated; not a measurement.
{"formula": "Ag3CrF7", "space_group": "Cmmm", "property": "orbital make-up of the electronic states", "method": {"name": "r²SCAN+U (U = 1 eV on Cr), with Löwdin's projections of the states", "program": "our DFT code", "known_error": "In our tests on eleven compounds of Cr to Ni, VASP's U, which acts on other orbitals than our DFT code's, gave the d states 1 to 9 points more of the valence edge, in one made the lowest empty state another band's, and moved the d states' centre up by up to 0.4 eV and the anion's p down by up to 0.6 in the five where those were compared, while another choice of orbitals often changes a share by 10 to 60% of itself."}, "notes": ["Our DFT code projects the states on free atoms' orbitals, made orthogonal by Löwdin's method, and our own script averages over energy, so counts and shares are approximate.", "A shell's centre is the mean energy of the middle 80% of its filled states, over all its element's atoms, and its marks are the means around their 10% and 90% points. Its count includes its share of the bonds, so a formally empty shell has one too.", "What a shell has below the lowest energy that is counted, as in the 2s bands of N, O and F, is left out, so its count can be short.", "Energies are from the Fermi level, and states are counted down to −12 eV. A shell may have gaps between its marks, so its centre is a mean and needn't be a level. Weight in a distant band can pull a mark far out, and the centre too.", "The U lowers the filled states of the shell that it acts on and raises the empty ones, so these figures depend on its size.", "Densities of states are of both spins, and are converged to about 5%, except beside narrow peaks and in dips. Those at the Fermi level are averaged over about 0.1 eV, so beside a steep edge they take in its tail.", "The rest of the states lies in shells that aren't named, such as most elements' outer s, or in no orbital, as between the atoms. Most metals' empty p shells aren't projected on, so their neighbours' counts and shares take in part of that weight.", "The remaining notes are on the crystal's structure and ground state.", "r²SCAN+U can choose the wrong magnetic order, or give one to a crystal that really has none."], "caution": "The crystal's structure or ground state is in some doubt; see the notes after the results.", "structure": {"cell": {"a": 7.428, "b": 10.723, "c": 3.857}, "sites": [["Ag", "2a", 0, 0, 0], ["Ag", "4f", 0.25, 0.25, 0.5], ["Cr", "2b", 0.5, 0, 0], ["F", "2c", 0.5, 0, 0.5], ["F", "4j", 0, 0.1434, 0.5], ["F", "8p", 0.1831, 0.3769, 0]], "relaxed_in": "r²SCAN+U (U = 1 eV on Cr)", "starting_structure": "a guess, made by putting other elements into another crystal's structure, and relaxing or resizing it with learned potentials"}, "values": {"filled_shells": {"Ag 4d": {"electrons_per_atom": 9.7, "centre_eV": -1.64, "lower_mark_eV": -3.9, "upper_mark_eV": -0.6}, "Cr 3d": {"electrons_per_atom": 3.8, "centre_eV": -2.97, "lower_mark_eV": -6.1, "upper_mark_eV": -0.7}, "F 2p": {"electrons_per_atom": 5.7, "centre_eV": -4.51, "lower_mark_eV": -5.9, "upper_mark_eV": -2.3}}, "states_at_the_fermi_level_per_eV_per_atom": 0.41, "mean_states_per_eV_per_atom_in_ranges_from_the_fermi_level": {"−1.5 to 0 eV": 1.15, "−0.3 to 0 eV": 0.4, "0 to 0.3 eV": 0.27, "0 to 1.5 eV": 0.06}, "shares_at_the_fermi_level_percent": {"Ag 4d": 66, "F 2p": 28, "Cr 3d": 4, "the rest": 3}, "states_at_the_fermi_level_per_eV_per_atom_of_its_element": {"Ag 4d": 0.98, "Cr 3d": 0.16, "F 2p": 0.18}}, "ground_state": {"method": "r²SCAN+U", "program": "our DFT code", "energy_above_hull_meV_per_atom": 0, "magnetic_order": "ferrimagnetic"}, "notes_on_the_results": {"notes": ["Within 1.5 eV of the Fermi level the density of states, per eV and atom and averaged over about 0.1 eV, is highest (2.28) at −1.25 eV. It stays above half of that from −1.43 to −0.78 eV. Within 1.5 eV of the Fermi level it is lowest (0.000) at +1.20 eV.", "The remaining notes are on the crystal's structure and ground state.", "The electrons with a U may settle in several states, and this is the lowest that a search found in this cell.", "The ground state's Fermi level lies about 0.4 eV below a gap of about 1.6 eV, with 1 hole between them for every 11 atoms.", "The crystal comes out as a metal with its U, which suits insulators: a U favours moments, and an order of charges or orbitals that would open a gap can be missed."]}, "run_times": {"this_property": ["Our DFT code, r²SCAN+U single point with density of states (11 atoms, 324 k-points, 2,057-point k-mesh for the density of states, spin-polarised): 60 s on 16 vCPUs (Intel Xeon)."]}}